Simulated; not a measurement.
{"formula": "Ba2CrTaO6", "space_group": "P6_3/mmc", "property": "electric field gradients and quadrupole couplings", "method": {"name": "r²SCAN+U (U = 1 eV on Cr)", "program": "dft", "known_error": "In our tests on 74 crystals, none a known magnet or with a U, 83 quadrupole couplings lay typically 10% from the measured ones, but small ones can be far off, and in four salts with nearly degenerate d orbitals Fe's Mössbauer splittings were mostly 1.6 to 3 times too large."}, "notes": ["The gradients are for atoms at rest. Vzz is the tensor's principal value of largest size. A coupling is the size of eQVzz/h, for the isotope's tabulated quadrupole moment Q (Stone, IAEA, INDC(NDS)-0833, 2021). A site's number counts its element's sites in the structure's order.", "Spin–orbit coupling is left out, which can move the gradients at and beside Ta. In our tests it moved some heavy elements' by next to nothing, and Bi's in Bi₂Se₃ by over half.", "The gradients are those of the magnetic state, whose order, uneven filling of the orbitals or slight distortion can give a site a gradient or an asymmetry that the structure's symmetry forbids. Where it makes a site's atoms differ, the largest is given. An NQR line leaves out the hyperfine field of that order, which would split it.", "The remaining notes are on the crystal's structure and ground state.", "In our tests on oxides, the gap in r²SCAN with a U missed measured ones by 0.5 eV on average, and was about as often too wide as too narrow.", "r²SCAN+U can choose the wrong magnetic order, or give one to a crystal that really has none."], "values": {"sites": {"Ba1": {"Vzz_1e21_V_per_m2": -1.55, "asymmetry": 0.0, "isotope": "137Ba", "quadrupole_coupling_size_MHz": 8.84, "highest_NQR_line_MHz": 4.42}, "Ba2": {"Vzz_1e21_V_per_m2": 5.95, "asymmetry": 0.0, "isotope": "137Ba", "quadrupole_coupling_size_MHz": 34.0, "highest_NQR_line_MHz": 17.0}, "Ba3": {"Vzz_1e21_V_per_m2": 1.18, "asymmetry": 0.0, "isotope": "137Ba", "quadrupole_coupling_size_MHz": 6.71, "highest_NQR_line_MHz": 3.36}, "Cr": {"Vzz_1e21_V_per_m2": -0.99, "asymmetry": 0.01, "isotope": "53Cr", "quadrupole_coupling_size_MHz": 3.58, "highest_NQR_line_MHz": 1.79}, "Ta": {"Vzz_1e21_V_per_m2": 4.33, "asymmetry": 0.01, "isotope": "181Ta", "quadrupole_coupling_size_MHz": 332, "highest_NQR_line_MHz": 71.1}, "O1": {"Vzz_1e21_V_per_m2": 2.38, "asymmetry": 0.04, "Vzz_axis": "towards a neighbouring Ta", "isotope": "17O", "quadrupole_coupling_size_MHz": 1.47, "highest_NQR_line_MHz": 0.442}, "O2": {"Vzz_1e21_V_per_m2": -4.87, "asymmetry": 0.17, "Vzz_axis": "at right angles to c", "isotope": "17O", "quadrupole_coupling_size_MHz": 3.01, "highest_NQR_line_MHz": 0.898}, "O3": {"Vzz_1e21_V_per_m2": 2.58, "asymmetry": 0.07, "Vzz_axis": "along its bonds to Cr and Ta", "isotope": "17O", "quadrupole_coupling_size_MHz": 1.6, "highest_NQR_line_MHz": 0.479}}}, "structure": {"cell": {"a": 5.749, "c": 18.85}, "sites": [["Ba", "2a", 0, 0, 0], ["Ba", "2c", "1/3", "2/3", 0.25], ["Ba", "4f", "1/3", "2/3", 0.6416], ["Cr", "4e", 0, 0, 0.1829], ["Ta", "4f", "1/3", "2/3", 0.064], ["O", "6g", 0.5, 0, 0], ["O", "6h", 0.8496, 0.6992, 0.25], ["O", "12k", 0.1699, 0.3398, 0.1209]], "relaxed_in": "r²SCAN+U (U = 1 eV on Cr)", "starting_structure": "a calculated one from the Materials Project"}, "ground_state": {"method": "r²SCAN+U", "program": "dft", "energy_above_hull_meV_per_atom": 0, "magnetic_order": "antiferromagnetic"}, "notes_on_the_results": {"notes": ["By Löwdin's projections, O1's p orbital along the axis of Vzz holds 1.63 electrons, and the two across it 1.68 each on average; O2's p orbital along the axis of Vzz holds 1.74 electrons, and the two across it 1.62 each on average; O3's p orbital along the axis of Vzz holds 1.62 electrons, and the two across it 1.68 each on average. These counts move charge from anions to cations, so they compare only between sites with like neighbours, and to about 0.03 electron. In our tests an imbalance of under 0.2 electron followed the gradient poorly."]}, "run_times": {"this_property": ["r²SCAN+U single point with electric field gradients (80 atoms, 48 k-points, spin-polarised): 3.4 min on 16 vCPUs (AMD EPYC).", "r²SCAN+U single point (80 atoms, 48 k-points, spin-polarised): 5.0 min on 16 vCPUs (AMD EPYC).", "Together these used 2.2 vCPU-hours."]}}